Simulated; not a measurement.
{"formula": "Ba5SrS6", "space_group": "C2/m", "property": "infrared spectrum", "method": {"name": "r²SCAN+rVV10, from the harmonic vibrations at Γ and the Born charges, with the response to a field in r²SCAN", "program": "dft", "known_error": "In our tests of r²SCAN on 200 measured infrared and Raman lines of 41 crystals, half of the frequencies were within 1.6% and nine in ten within 7%, soft ones worst, but no intensity was compared with a measurement."}, "notes": ["By symmetry, the optical modes are 7Ag + 8Bg, seen in Raman spectra alone; and 7Au + 11Bu, seen in infrared spectra alone.", "Only a few kinds of bond are examined in naming a mode's motion, so it may also stretch others.", "The lines are at their harmonic, transverse frequencies. Stability away from Γ wasn't calculated. Intensities are areas, averaged over directions and for a mole of the formula as it's written. A relative one has the largest as 100, and is null where symmetry forbids the line. Brackets give the direction of the field that is absorbed. Only the main shares of the kinetic energy are given.", "The remaining notes are on the crystal's structure and ground state.", "The gap in r²SCAN+rVV10 is typically 20 to 30% too narrow, by our tests."], "caution": "Some of these results are doubtful; see the notes after them.", "values": {"infrared_active_lines": 18, "strongest_line_cm-1": 153, "its_intensity_km_per_mol": 1202, "total_intensity_km_per_mol": 4407, "highest_polar_longitudinal_frequency_cm-1": 265, "lines": [{"frequency_cm-1": 77, "symmetry": "Bu (⊥ b)", "relative_intensity": 0, "raman_active": false, "kinetic_energy": "Ba 92%"}, {"frequency_cm-1": 78, "symmetry": "Bg", "relative_intensity": null, "raman_active": true, "kinetic_energy": "Ba 98%"}, {"frequency_cm-1": 79, "symmetry": "Au (∥ b)", "relative_intensity": 0, "raman_active": false, "kinetic_energy": "Ba 95%"}, {"frequency_cm-1": 80, "symmetry": "Bu (⊥ b)", "relative_intensity": 0, "raman_active": false, "kinetic_energy": "Ba 95%"}, {"frequency_cm-1": 83, "symmetry": "Bg", "relative_intensity": null, "raman_active": true, "kinetic_energy": "Ba 97%"}, {"frequency_cm-1": 86, "symmetry": "Ag", "relative_intensity": null, "raman_active": true, "kinetic_energy": "Ba 95%"}, {"frequency_cm-1": 88, "symmetry": "Bu (⊥ b)", "relative_intensity": 0, "raman_active": false, "kinetic_energy": "Ba 67%, Sr 31%"}, {"frequency_cm-1": 90, "symmetry": "Bg", "relative_intensity": null, "raman_active": true, "kinetic_energy": "Ba 92%"}, {"frequency_cm-1": 95, "symmetry": "Au (∥ b)", "relative_intensity": 0, "raman_active": false, "kinetic_energy": "Ba 72%, Sr 24%"}, {"frequency_cm-1": 98, "symmetry": "Bu (⊥ b)", "relative_intensity": 0, "raman_active": false, "kinetic_energy": "Ba 53%, Sr 41%"}, {"frequency_cm-1": 111, "symmetry": "Ag", "relative_intensity": null, "raman_active": true, "kinetic_energy": "Ba 99%"}, {"frequency_cm-1": 112, "symmetry": "Bg", "relative_intensity": null, "raman_active": true, "kinetic_energy": "Ba 96%"}, {"frequency_cm-1": 121, "symmetry": "Bu (⊥ b)", "relative_intensity": 2, "raman_active": false, "kinetic_energy": "Sr 52%, Ba 43%"}, {"frequency_cm-1": 121, "symmetry": "Au (∥ b)", "relative_intensity": 2, "raman_active": false, "kinetic_energy": "Sr 52%, Ba 45%"}, {"frequency_cm-1": 143, "symmetry": "Bu (⊥ b)", "relative_intensity": 3, "raman_active": false, "kinetic_energy": "Ba 73%, Sr 24%"}, {"frequency_cm-1": 151, "symmetry": "Bu (⊥ b)", "relative_intensity": 91, "raman_active": false, "kinetic_energy": "S 79%"}, {"frequency_cm-1": 152, "symmetry": "Bu (⊥ b)", "relative_intensity": 94, "raman_active": false, "kinetic_energy": "S 79%", "motion": "stretches Ba–S and Sr–S"}, {"frequency_cm-1": 153, "symmetry": "Au (∥ b)", "relative_intensity": 100, "raman_active": false, "kinetic_energy": "S 79%", "motion": "stretches Ba–S and Sr–S"}, {"frequency_cm-1": 154, "symmetry": "Bg", "relative_intensity": null, "raman_active": true, "kinetic_energy": "S 98%"}, {"frequency_cm-1": 159, "symmetry": "Ag", "relative_intensity": null, "raman_active": true, "kinetic_energy": "S 98%"}, {"frequency_cm-1": 180, "symmetry": "Bu (⊥ b)", "relative_intensity": 17, "raman_active": false, "kinetic_energy": "S 96%", "motion": "stretches Ba–S"}, {"frequency_cm-1": 181, "symmetry": "Bg", "relative_intensity": null, "raman_active": true, "kinetic_energy": "S 98%", "motion": "stretches Ba–S"}, {"frequency_cm-1": 181, "symmetry": "Au (∥ b)", "relative_intensity": 17, "raman_active": false, "kinetic_energy": "S 95%", "motion": "stretches Ba–S"}, {"frequency_cm-1": 181, "symmetry": "Ag", "relative_intensity": null, "raman_active": true, "kinetic_energy": "S 98%", "motion": "stretches Ba–S"}, {"frequency_cm-1": 183, "symmetry": "Bg", "relative_intensity": null, "raman_active": true, "kinetic_energy": "S 94%", "motion": "stretches Ba–S"}, {"frequency_cm-1": 183, "symmetry": "Bu (⊥ b)", "relative_intensity": 20, "raman_active": false, "kinetic_energy": "S 93%", "motion": "stretches Ba–S"}, {"frequency_cm-1": 184, "symmetry": "Bu (⊥ b)", "relative_intensity": 16, "raman_active": false, "kinetic_energy": "S 93%", "motion": "stretches Ba–S"}, {"frequency_cm-1": 188, "symmetry": "Bg", "relative_intensity": null, "raman_active": true, "kinetic_energy": "S 93%", "motion": "stretches Ba–S"}, {"frequency_cm-1": 199, "symmetry": "Ag", "relative_intensity": null, "raman_active": true, "kinetic_energy": "S 100%"}, {"frequency_cm-1": 209, "symmetry": "Au (∥ b)", "relative_intensity": 3, "raman_active": false, "kinetic_energy": "S 99%", "motion": "stretches Ba–S"}, {"frequency_cm-1": 210, "symmetry": "Ag", "relative_intensity": null, "raman_active": true, "kinetic_energy": "S 99%", "motion": "stretches Ba–S"}, {"frequency_cm-1": 210, "symmetry": "Au (∥ b)", "relative_intensity": 0, "raman_active": false, "kinetic_energy": "S 99%", "motion": "stretches Ba–S"}, {"frequency_cm-1": 236, "symmetry": "Ag", "relative_intensity": null, "raman_active": true, "kinetic_energy": "S 100%", "motion": "stretches Ba–S"}]}, "structure": {"cell": {"a": 7.757, "b": 13.432, "c": 7.753, "beta": 109.51}, "sites": [["Ba", "2a", 0, 0, 0], ["Ba", "4g", 0, 0.3328, 0], ["Ba", "4h", 0, 0.1666, 0.5], ["Sr", "2d", 0, 0.5, 0.5], ["S", "4i", 0.2572, 0, 0.7452], ["S", "8j", 0.2439, 0.3378, 0.7451]], "relaxed_in": "r²SCAN+rVV10", "starting_structure": "a calculated one from the Alexandria database"}, "ground_state": {"method": "r²SCAN+rVV10", "program": "dft", "energy_above_hull_meV_per_atom": 10, "magnetic_order": "none"}, "notes_on_the_results": {"notes": ["The second strongest line, at 152 cm⁻¹, is 94% as strong as the strongest, so a small error could make them change places.", "The Born charges, as means over directions and each element's atoms, are 2.57 for Ba, 2.36 for Sr and −2.53 for S."]}, "run_times": {"this_property": ["r²SCAN+rVV10 finite-difference Γ-point phonons with their ground state (12 atoms, 36 k-points): 77 s on 16 vCPUs (AMD EPYC).", "r²SCAN DFPT permittivity and Born charges with their ground state (12 atoms, 36 k-points, further k-points of its own for the field's response): 22 s on 16 vCPUs (AMD EPYC).", "Together these used 26 vCPU-minutes."]}}